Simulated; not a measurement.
{"film": "amorphous In–Ga–Zn oxide (In:Ga:Zn = 4:2:3)", "defect": "an oxygen vacancy", "method": "Plane-wave PAW DFT in VASP 6.6.1, with the potentials In_d, Ga_d_GW, Zn, O and H, at 450 eV, in a periodic amorphous cell of about 72 metal atoms, made self-consistent at the one k-point (¼, ¼, ¼). Each run begins with a rough one in PBEsol, which in a charged cell gives a BRMIX warning, as it starts from neutral atoms. Every run is a single point at a structure that r²SCAN relaxed in our DFT code, in a cell that a learned potential had quenched. A defect's structure is a minimum from a search about one site. It needn't be the lowest there, nor its charge the stable one. The cell has one defect for about 100 O, and a uniform background cancels any charge. Its O are matched to the perfect film's by the least movement, which also names any vacant site, and a distance from the defect is from the nearest of that site and its H. The O K edge is the absorption of X-rays by one O's 1s electron, in the dipole approximation, as the mean of three polarisations. The cell is made self-consistent, without spin, with a whole 1s electron or half of one taken from that O and from the cell, in the meta-GGA r²SCAN or LAK. With that density held, the empty levels are found at four special k-points. A line's energy is its level, plus the cost in total energy of the whole hole in the same functional, plus one constant for each method, which puts crystalline ZnO's highest peak at 537.6 eV, the median of seven published spectra, which span 1.1 eV. Lines are Gaussians, 1 eV wide at half height, and there are no vibrations or excitations of a second electron. Everything is for 528 to 548 eV. The edge is where the cross-section first reaches 0.25 Mb, the mean energy is weighted by it, and a peak is a maximum that stands out by 3% of the highest. An initial-state shift is the depth of r²SCAN's 1s level with no hole, less the mean in the perfect cell. For that, the levels of the half of the atoms that lie furthest from the defect are aligned with the perfect cell's. The O is the hydroxyl's, or at a vacancy the one within 4 Å whose level the vacancy changes most, up or down. It's compared with the O at the same site of the perfect film. A film's spectrum would be the mean over all its O. The initial-state shifts aren't corrected for the charged defect's periodic images or background. In, Ga and Zn count as bonded to O within 2.65, 2.35 and 2.5 Å, and to H within 2.45, 2.2 and 2.25, and H to O within 1.3.", "film's_making": "The film is modelled by 6 cubic, periodic and stoichiometric cells of 168 atoms, with no surface and no hydrogen of their own. A learned potential cooled each from a melt, at 10 K/ps from 1,900 to 700 K, at no pressure. 2 more of this film's cells were dropped for beginning to crystallise. r²SCAN relaxed the cells to zero pressure, though a cube keeps a shear stress of about 1 GPa, and aged them: it put a vacancy (neutral, and +2) or a proton at each O, or a hydride beside each metal atom, relaxed, undid that and relaxed again, and kept any form that was over 0.04 eV lower with no O–O or metal–metal bond. A wider search can still find lower ones. A sputtered or ALD film isn't made so, and its structure may differ.", "known_errors": "At three sites in r²SCAN with a whole hole, a 3×3×3 mesh in place of the four k-points changed the cross-section by 1% on average, and moved the edge and peaks by at most 0.1 eV, though a faint peak can come or go. No larger cell was tried, and no second code has repeated a spectrum.", "lab_check": "Six measured peaks of crystalline β-Ga₂O₃, In₂O₃ and Mg(OH)₂ were compared with our nearest ones. On the scale that we had fixed beforehand, from the highest peaks of ZnO and MgO, r²SCAN's with a whole hole were 1.0 eV off on average, or 30% of the peaks' spacing, which misses our bar of 15%. That matched different peaks of MgO, so after seeing the spectra we set the scale here on ZnO alone. On it the miss is 0.5 eV (15%) with a whole hole in either functional, which is no fresh test. Half a hole does as well on the oxides, but gives no separate first peak in the hydroxide. The heights weren't checked, and we found no measured spectrum of a film like these or of a defect.", "series": "O K edges: oxygen vacancies in amorphous In–Ga–Zn oxide (In:Ga:Zn = 4:2:3)", "cell": {"name": "cell 2, site 73", "atoms_with_no_defect": "In32 Ga16 Zn24 O96", "side_Å": 12.93, "film's_density_g/cm³": 6.04}, "charge": "+2", "metals_about_the_vacant_site_in_the_perfect_film": "In2Zn2", "atoms_within_4_Å_of_the_defect_or_described_below,_by_their_numbers_in_this_cell,_xyz_in_Å": "the vacant site: 0.00 0.00 0.00; Zn 64: -1.85 -1.36 -0.08; In 21: 0.28 1.22 -2.12; Zn 65: -0.01 -0.09 2.61; O 92: -1.58 -0.95 1.86; O 83: -2.74 0.38 -0.38; O 72: -0.85 -1.94 -1.89; O 144: 1.74 -0.60 2.20; O 85: 1.54 2.40 -0.57; In 6: 2.69 -1.39 0.57; O 165: 1.78 -0.14 -2.65; O 105: -1.39 2.49 -1.67; In 5: -2.40 2.32 0.21; O 111: 1.75 -2.96 -0.40; Ga 36: 0.37 -3.31 -1.55; O 89: 3.65 0.02 -0.46; O 84: -1.07 0.53 -3.51; O 87: -0.74 -3.63 0.19; O 166: -1.27 3.41 1.43; Ga 41: 2.22 3.08 1.09", "O": "atom 92", "is": "the most changed O within 4 Å", "neighbours_(and_how_many_O_each_metal_has)": "Ga at 1.93 Å (4 O), Zn at 1.94 Å (3 O), Zn at 2.00 Å (4 O), Zn at 2.16 Å (4 O)", "from_the_defect_Å": 2.61, "in_the_perfect_film": "Ga at 1.89 Å (4 O), Zn at 1.98 Å (4 O), Zn at 2.01 Å (4 O), Zn at 2.03 Å (5 O)", "moved_from_there_Å": 0.16, "initial-state_shift_in_r²SCAN_eV": 0.63, "of_which_the_change_from_the_perfect_film_eV": 0.5, "absorption_in_the_perfect_film": {"cross-section_in_Mb_at_every_0.5_eV_from_528_eV": {"r²SCAN, whole hole": "0.00 0.00 0.00 0.00 0.00 0.00 0.02 0.05 0.13 0.25 0.41 0.61 0.82 1.00 1.03 0.94 0.88 0.86 0.86 0.88 0.91 0.86 0.76 0.75 0.73 0.68 0.65 0.65 0.58 0.46 0.36 0.29 0.24 0.22 0.23 0.24 0.26 0.28 0.28 0.26 0.26", "r²SCAN, half a hole": "0.00 0.00 0.00 0.00 0.00 0.02 0.05 0.10 0.17 0.25 0.38 0.53 0.70 0.84 0.91 0.95 0.97 0.94 0.95 1.03 1.11 1.09 1.01 0.92 0.84 0.83 0.91 0.95 0.84 0.64 0.50 0.37 0.30 0.29 0.29 0.29 0.32 0.32 0.29 0.29 0.31", "LAK, whole hole": "0.00 0.00 0.00 0.00 0.00 0.00 0.02 0.06 0.15 0.27 0.43 0.62 0.80 0.99 1.02 0.92 0.84 0.84 0.84 0.85 0.86 0.81 0.73 0.72 0.69 0.65 0.61 0.62 0.56 0.45 0.35 0.28 0.23 0.22 0.23 0.24 0.25 0.27 0.27 0.25 0.26"}, "peaks_in_eV_(and_Mb)": {"r²SCAN, whole hole": "534.8 (1.04), 538.0 (0.91)", "r²SCAN, half a hole": "538.2 (1.11), 541.4 (0.95), 546.2 (0.33)", "LAK, whole hole": "534.8 (1.04)"}, "edge_eV": {"r²SCAN, whole hole": 532.5, "r²SCAN, half a hole": 532.49, "LAK, whole hole": 532.43}, "mean_energy_eV": {"r²SCAN, whole hole": 538.56, "r²SCAN, half a hole": 538.95, "LAK, whole hole": 538.52}}, "absorption_with_the_defect": {"cross-section_in_Mb_at_every_0.5_eV_from_528_eV": {"r²SCAN, whole hole": "0.00 0.00 0.00 0.00 0.00 0.00 0.02 0.08 0.18 0.32 0.48 0.75 1.14 1.32 1.14 0.92 0.78 0.74 0.77 0.75 0.76 0.75 0.62 0.57 0.56 0.52 0.48 0.53 0.57 0.54 0.44 0.38 0.32 0.28 0.26 0.25 0.26 0.29 0.32 0.31 0.30", "r²SCAN, half a hole": "0.00 0.00 0.00 0.00 0.00 0.02 0.07 0.14 0.22 0.30 0.43 0.69 0.99 1.15 1.11 1.04 0.98 0.96 0.90 0.91 1.03 0.97 0.85 0.76 0.67 0.61 0.63 0.68 0.73 0.68 0.59 0.49 0.40 0.35 0.31 0.31 0.32 0.36 0.36 0.33 0.33", "LAK, whole hole": "0.00 0.00 0.00 0.00 0.00 0.01 0.05 0.12 0.22 0.35 0.52 0.79 1.12 1.22 1.08 0.89 0.74 0.70 0.74 0.72 0.72 0.70 0.59 0.55 0.55 0.50 0.47 0.51 0.55 0.52 0.43 0.36 0.31 0.28 0.26 0.25 0.26 0.28 0.31 0.30 0.29"}, "peaks_in_eV_(and_Mb)": {"r²SCAN, whole hole": "534.4 (1.32), 538.2 (0.78), 542.0 (0.57)", "r²SCAN, half a hole": "534.6 (1.15), 538.1 (1.04), 542.0 (0.73), 546.7 (0.36)", "LAK, whole hole": "534.4 (1.23), 537.0 (0.74), 542.0 (0.55)"}, "edge_eV": {"r²SCAN, whole hole": 532.26, "r²SCAN, half a hole": 532.23, "LAK, whole hole": 532.14}, "mean_energy_eV": {"r²SCAN, whole hole": 538.43, "r²SCAN, half a hole": 538.73, "LAK, whole hole": 538.36}}, "change_from_the_perfect_film_eV": {"edge": {"r²SCAN, whole hole": -0.24, "r²SCAN, half a hole": -0.26, "LAK, whole hole": -0.29}, "mean energy": {"r²SCAN, whole hole": -0.14, "r²SCAN, half a hole": -0.22, "LAK, whole hole": -0.16}}, "run_times": ["r²SCAN ground state, with core levels and field gradients, in VASP, 2 runs (167 to 168 atoms): 508 to 761 s each on 16 vCPUs (AMD EPYC, Intel Xeon).", "r²SCAN single point with a core hole, and its absorption at that density, in VASP, 2 runs (167 to 168 atoms): 1,567 to 1,840 s each on 16 vCPUs (AMD EPYC).", "r²SCAN single point with half a core hole, and its absorption at that density, in VASP, 2 runs (167 to 168 atoms): 1,947 to 2,327 s each on 16 vCPUs (AMD EPYC, Intel Xeon).", "LAK single point with a core hole, and its absorption at that density, in VASP, 2 runs (167 to 168 atoms): 1,878 to 2,335 s each on 16 vCPUs (AMD EPYC, Intel Xeon).", "LAK ground state, with core levels and field gradients, in VASP, 2 runs (167 to 168 atoms): 620 to 656 s each on 16 vCPUs (AMD EPYC, Intel Xeon)."]}